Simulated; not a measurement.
{"formula": "Rb2PuSnTe4", "space_group": "P2/m", "property": "Bader charges", "method": {"name": "r²SCAN+rVV10, with Bader's analysis of the density", "program": "our DFT code", "known_error": "In our tests on over 100 crystals, our DFT code's and VASP's mean charges of an element differed by 0.01 e in the median, and by about 0.3 e at most, in perchlorates, where our DFT code's match a calculation with all the electrons."}, "notes": ["Sites are numbered by element in the order of the structure's list, and are given only where an element's atoms differ by 0.05 e or more.", "A range is over the atoms of one site, which the magnetic order or its distortion makes unlike.", "A Bader charge is not an oxidation state: in a salt it's usually smaller, and in an alloy it also counts how the atoms share the space.", "Our own script averages the atoms' charges, and gives any maximum of the density on a bond between two like atoms of a non-metal or metalloid to those atoms.", "Electrons between the atoms, as in an electride, count as an atom's unless the density has a maximum there.", "The values leave out spin–orbit coupling.", "The remaining notes are on the crystal's structure and ground state.", "A partly filled 5f shell has several states in r²SCAN, and a calculation can end in one that is up to 0.1 eV per atom above the lowest, with another gap and another ranking of the magnetic orders. In our tests, r²SCAN's volumes for metals with moments on plutonium ran from 6% too small to 10% too large.", "The ground state's moments on plutonium are the spins alone, without the orbital moments that spin–orbit coupling brings. The real moments on plutonium, and their order, may be quite different, and in many such metals they vanish.", "DFT can miss strong correlation in the 5f bands of plutonium, so the real states at the Fermi level may be quite different.", "r²SCAN+rVV10 can give a metal moments that are too large, or that the real one lacks, and can choose the wrong order."], "caution": "The crystal's structure or ground state is in some doubt; see the notes after the results.", "structure": {"cell": {"a": 7.992, "b": 4.508, "c": 8.762, "beta": 106.85}, "sites": [["Rb", "1a", 0, 0, 0], ["Rb", "1e", 0.5, 0.5, 0], ["Pu", "1f", 0, 0.5, 0.5], ["Sn", "1g", 0.5, 0, 0.5], ["Te", "2m", 0.2345, 0, 0.7007], ["Te", "2n", 0.266, 0.5, 0.3012]], "relaxed_in": "r²SCAN+rVV10", "starting_structure": "a calculated one from the Alexandria database"}, "values": {"mean_charges_e": {"Rb": 0.77, "Pu": 1.62, "Sn": 0.82, "Te": -1.0}, "charges_of_unlike_sites_e": {"Sn": {"from": 0.79, "to": 0.85}, "Te1": -1.06, "Te2": {"from": -0.97, "to": -0.91}}, "mean_basin_volumes_Å3": {"Rb": 30.3, "Pu": 23.2, "Sn": 24.6, "Te": 48.4}}, "ground_state": {"method": "r²SCAN+rVV10", "program": "our DFT code", "energy_above_hull_meV_per_atom": 46, "magnetic_order": "ferromagnetic", "kind_of_order_is_decided_in_this_method": false}, "notes_on_the_results": {"notes": ["The remaining notes are on the crystal's structure and ground state.", "The magnetic order is undecided, since the lowest states are too close to rank with confidence.", "A distortion to a lower symmetry strains the crystal by up to 0.5% and shifts atoms by up to 0.09 Å, which is averaged out in the structure that is given."]}, "run_times": {"this_property": ["Our DFT code, r²SCAN+rVV10 single point with Bader charges (32 atoms, 96 k-points, spin-polarised): 76 min on 16 vCPUs (Intel Xeon)."]}}